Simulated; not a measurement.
{"formula": "SbAsSe3", "space_group": "P2_1/m", "property": "electric field gradients and quadrupole couplings", "method": {"name": "r²SCAN+rVV10", "program": "dft", "known_error": "In our tests on 74 crystals, 83 quadrupole couplings of various elements lay typically 10% from the measured ones, and within 25% four times in five, though small ones can be far off."}, "notes": ["The gradients are for atoms at rest. Vzz is the tensor's principal value of largest size. A coupling is the size of eQVzz/h, for the isotope's tabulated quadrupole moment Q (Stone, IAEA, INDC(NDS)-0833, 2021). A site's number counts its element's sites in the structure's order.", "Spin–orbit coupling is left out, which can move the gradients at and beside Sb. In our tests it moved some heavy elements' by next to nothing, and Bi's in Bi₂Se₃ by over half."], "caution": "Some of these results are doubtful; see the notes after them.", "structure": {"cell": {"a": 6.014, "b": 3.999, "c": 10.818, "beta": 87.35}, "sites": [["Sb", "2e", 0.2708, 0.25, 0.4328], ["As", "2e", 1.0042, 0.25, 0.8567], ["Se", "2e", 0.625, 0.25, 0.7427], ["Se", "2e", 0.764, 0.25, 1.0446], ["Se", "2e", 0.8611, 0.25, 0.3755]], "relaxed_in": "r²SCAN+rVV10", "starting_structure": "a calculated one from the Alexandria database"}, "values": {"sites": {"Sb": {"Vzz_1e21_V_per_m2": -19.1, "asymmetry": 0.05, "isotope": "121Sb", "quadrupole_coupling_size_MHz": 250, "highest_NQR_line_MHz": 75.0}, "As": {"Vzz_1e21_V_per_m2": -8.51, "asymmetry": 0.34, "Vzz_axis": "towards a neighbouring Se", "isotope": "75As", "quadrupole_coupling_size_MHz": 64.0, "highest_NQR_line_MHz": 32.6}, "Se1": {"Vzz_1e21_V_per_m2": -9.1, "asymmetry": 0.93}, "Se2": {"Vzz_1e21_V_per_m2": 14.5, "asymmetry": 0.17}, "Se3": {"Vzz_1e21_V_per_m2": 21.6, "asymmetry": 0.38}}}, "ground_state": {"method": "r²SCAN+rVV10", "program": "dft", "energy_above_hull_meV_per_atom": 102, "magnetic_order": "none"}, "notes_on_the_results": {"notes": ["By Löwdin's projections, As's p orbital along the axis of Vzz holds 0.94 electrons, and the two across it 0.89 each on average. These counts move charge from anions to cations, so they compare only between sites with like neighbours, and to about 0.03 electron. In our tests an imbalance of under 0.2 electron followed the gradient poorly.", "Where the asymmetry is near 1, Vzz's sign and axis say little.", "The remaining notes are on the crystal's structure and ground state.", "The crystal's relaxation moved far from the starting structure.", "Another structure of this formula, one from Alexandria in space group Pnma, lies 88 meV per atom below the crystal.", "In r²SCAN+rVV10, a gap as narrow as this crystal's is often half the real one, or less."]}, "run_times": {"this_property": ["r²SCAN+rVV10 single point with electric field gradients (10 atoms, 144 k-points): 25 s on 4 vCPUs (AMD EPYC).", "r²SCAN+rVV10 single point (10 atoms, 144 k-points): 34 s on 4 vCPUs (AMD EPYC).", "Together these used 3.9 vCPU-minutes."]}}